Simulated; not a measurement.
{"formula": "V4Cr2Ga3N3", "space_group": "C2/c", "property": "orbital make-up of the electronic states", "method": {"name": "r²SCAN, with Löwdin's projections of the states", "program": "our DFT code", "known_error": "In our tests on 61 crystals, our DFT code and VASP agreed within 0.05 eV on a centre and 1 point on a share nine times in ten, but another choice of orbitals often changes a share by 10 to 60% of itself, and typically moves a centre by 0.1 eV, or by 0.3 for an early metal's d and 0.7 for a metal's p."}, "notes": ["Our DFT code projects the states on free atoms' orbitals, made orthogonal by Löwdin's method, and our own script averages over energy, so counts and shares are approximate.", "A shell's centre is the mean energy of the middle 80% of its filled states, over all its element's atoms, and its marks are the means around their 10% and 90% points. Its count includes its share of the bonds, so a formally empty shell has one too.", "What a shell has below the lowest energy that is counted, as in the 2s bands of N, O and F, is left out, so its count can be short.", "Energies are from the Fermi level, and states are counted down to −12 eV, or −17 for Ga 4s. A shell may have gaps between its marks, so its centre is a mean and needn't be a level. Weight in a distant band can pull a mark far out, and the centre too.", "Densities of states are of both spins, and are converged to about 5%, except beside narrow peaks and in dips. Those at the Fermi level are averaged over about 0.1 eV, so beside a steep edge they take in its tail.", "The rest of the states lies in shells that aren't named, such as most elements' outer s, or in no orbital, as between the atoms. Most metals' empty p shells aren't projected on, so their neighbours' counts and shares take in part of that weight.", "The remaining notes are on the crystal's structure and ground state.", "r²SCAN can give a metal moments that are too large, or that the real one lacks, and can choose the wrong order."], "values": {"filled_shells": {"V 3d": {"electrons_per_atom": 3.7, "centre_eV": -2.58, "lower_mark_eV": -6.6, "upper_mark_eV": -0.3}, "Cr 3d": {"electrons_per_atom": 4.9, "centre_eV": -2.48, "lower_mark_eV": -6.3, "upper_mark_eV": -0.6}, "Ga 4s": {"electrons_per_atom": 1.1, "centre_eV": -6.82, "lower_mark_eV": -10.1, "upper_mark_eV": -3.2}, "Ga 4p": {"electrons_per_atom": 2.3, "centre_eV": -3.69, "lower_mark_eV": -8.2, "upper_mark_eV": -1.4}, "N 2p": {"electrons_per_atom": 4.1, "centre_eV": -6.29, "lower_mark_eV": -7.7, "upper_mark_eV": -4.5}}, "states_at_the_fermi_level_per_eV_per_atom": 0.59, "mean_states_per_eV_per_atom_in_ranges_from_the_fermi_level": {"−1.5 to 0 eV": 0.54, "−0.3 to 0 eV": 0.63, "0 to 0.3 eV": 0.62, "0 to 1.5 eV": 0.72}, "shares_at_the_fermi_level_percent": {"V 3d": 71, "Cr 3d": 17, "Ga 4p": 5, "N 2p": 4, "Ga 4s": 1, "the rest": 2}, "states_at_the_fermi_level_per_eV_per_atom_of_its_element": {"V 3d": 1.25, "Cr 3d": 0.59, "Ga 4s": 0.03, "Ga 4p": 0.13, "N 2p": 0.089}}, "structure": {"cell": {"a": 8.72, "b": 5.021, "c": 13.114, "beta": 102.83}, "sites": [["V", "8f", 0.1108, 0.0856, 0.0833], ["V", "8f", 0.2235, 0.0827, 0.4165], ["Cr", "8f", 0.0529, 0.4161, 0.9077], ["Ga", "4e", 0, 0.9235, 0.25], ["Ga", "8f", 0.1696, 0.4135, 0.2497], ["N", "4c", 0.25, 0.25, 0], ["N", "8f", 0.0827, 0.2522, 0.4999]], "relaxed_in": "r²SCAN", "starting_structure": "a calculated one from the Open Quantum Materials Database"}, "ground_state": {"method": "r²SCAN", "program": "our DFT code", "energy_above_hull_meV_per_atom": 57, "magnetic_order": "ferrimagnetic"}, "notes_on_the_results": {"notes": ["Within 1.5 eV of the Fermi level the density of states, per eV and atom and averaged over about 0.1 eV, is highest (0.94) at +1.25 eV. Within 1.5 eV of the Fermi level it is lowest (0.43) at −0.70 eV."]}, "run_times": {"this_property": ["Our DFT code, r²SCAN single point with density of states (24 atoms, 9×9×9 k-mesh, 16×16×16 k-mesh for the density of states, spin-polarised): 24 min on 16 vCPUs (Intel Xeon)."]}}